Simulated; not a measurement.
{"formula": "Cu2ZnSiS4", "space_group": "I-42m", "property": "electronic permittivity and Born charges", "method": {"name": "HSE06 perturbation theory, with the ions held, on the structure from r²SCAN", "program": "dft", "known_error": "In our tests of HSE06 on 19 crystals without moments, the electronic permittivity was typically 2% from the measured one, and at worst 35% too low."}, "notes": ["Those differ slightly, which adds to the error of any difference between the runs, and can by itself fail a check.", "The indices and the reflectance, at normal incidence, hold well below the gap and above the vibrations, and the polarisability is by Clausius and Mossotti's relation. A single permittivity is a mean over directions, and the single index and the reflectance follow from the mean electronic permittivity. The principal indices are listed lowest first, and the birefringence is their spread.", "Tensors have x along a and y in the plane of a and b, and a Born tensor is that of the atom at its site's listed position, with a row for each direction of the field.", "The structure's stability wasn't tested in HSE06.", "The remaining notes are on the crystal's structure and ground state.", "r²SCAN puts Cu's and Ag's filled d levels too high, so such a compound's gap is typically 0.6 to 1.1 eV too narrow, and can close."], "structure": {"cell": {"a": 5.225, "c": 10.486}, "sites": [["Cu", "4d", 0, 0.5, 0.25], ["Zn", "2a", 0, 0, 0], ["Si", "2b", 0, 0, 0.5], ["S", "8i", 0.2333, 0.2333, 0.3772]], "relaxed_in": "r²SCAN", "starting_structure": "a calculated one from the Alexandria database"}, "values": {"electronic_permittivity": 5.98, "refractive_index": 2.45, "principal_refractive_indices": [2.43, 2.43, 2.478], "birefringence": 0.049, "reflectance_below_the_gap": 0.176, "electronic_polarisability_Å3_per_formula_unit": 21.3, "electronic_permittivity_tensor": [[5.9, 0, 0], [0, 5.9, 0], [0, 0, 6.14]], "born_charges_e": [{"site": "Cu", "mean": 0.68, "tensor": [[0.66, -0.06, 0], [0.06, 0.66, 0], [0, 0, 0.73]]}, {"site": "Zn", "mean": 2.16, "tensor": [[2.41, 0, 0], [0, 2.41, 0], [0, 0, 1.65]]}, {"site": "Si", "mean": 2.94, "tensor": [[2.93, 0, 0], [0, 2.93, 0], [0, 0, 2.96]]}, {"site": "S", "mean": -1.62, "tensor": [[-1.67, -0.64, 0.19], [-0.64, -1.67, 0.19], [0.21, 0.21, -1.52]]}]}, "ground_state": {"method": "r²SCAN", "program": "dft", "energy_above_hull_meV_per_atom": 0, "magnetic_order": "none"}, "notes_on_the_results": {"notes": ["The field's first k-mesh was too coarse, so HSE06's response is from a finer one."]}, "run_times": {"this_property": ["HSE06 single point (8 atoms, 32 k-points): 14 s on 16 vCPUs (AMD EPYC).", "HSE06 DFPT permittivity and Born charges with their ground state (8 atoms, 32 k-points): 4.5 min on 16 vCPUs (AMD EPYC).", "HSE06 DFPT permittivity and Born charges with their ground state (8 atoms, 147 k-points): 20 min on 32 vCPUs (AMD EPYC).", "r²SCAN DFPT permittivity and Born charges with their ground state (8 atoms, 32 k-points): 48 s on 4 vCPUs (AMD EPYC).", "r²SCAN DFPT permittivity and Born charges with their ground state (8 atoms, 5×5×5 k-mesh, further k-points of its own for the field's response): 40 s on 4 vCPUs (AMD EPYC).", "Together these used 12 vCPU-hours."]}}